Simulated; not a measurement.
{"formula": "CaPtCuGe2", "space_group": "I-4m2", "property": "orbital make-up of the electronic states", "method": {"name": "r²SCAN, with Löwdin's projections of the states", "program": "our DFT code", "known_error": "In our tests on 61 crystals, our DFT code and VASP agreed within 0.05 eV on a centre and 1 point on a share nine times in ten, but another choice of orbitals often changes a share by 10 to 60% of itself, and typically moves a centre by 0.1 eV, or by 0.3 for an early metal's d and 0.7 for a metal's p."}, "notes": ["Our DFT code projects the states on free atoms' orbitals, made orthogonal by Löwdin's method, and our own script averages over energy, so counts and shares are approximate.", "A shell's centre is the mean energy of the middle 80% of its filled states, over all its element's atoms, and its marks are the means around their 10% and 90% points. Its count includes its share of the bonds, so a formally empty shell has one too.", "Energies are from the Fermi level, and states are counted down to −12 eV, or −17 for Ge 4s and Ge 4p. A shell may have gaps between its marks, so its centre is a mean and needn't be a level. Weight in a distant band can pull a mark far out, and the centre too.", "Densities of states are of both spins, and are converged to about 5%, except beside narrow peaks and in dips. Those at the Fermi level are averaged over about 0.1 eV, so beside a steep edge they take in its tail.", "The rest of the states lies in shells that aren't named, such as most elements' outer s, or in no orbital, as between the atoms. Most metals' empty p shells aren't projected on, so their neighbours' counts and shares take in part of that weight.", "The empty d shell of Ca is projected on for the shares, and not for the counts.", "The d shell of Ca is wide enough to take in part of the neighbours' states, so its weight at the Fermi level can be too high.", "These states are calculated without spin–orbit coupling, which would split Pt 5d."], "values": {"filled_shells": {"Pt 5d": {"electrons_per_atom": 9.1, "centre_eV": -3.82, "lower_mark_eV": -5.6, "upper_mark_eV": -1.6}, "Cu 3d": {"electrons_per_atom": 9.7, "centre_eV": -3.31, "lower_mark_eV": -4.3, "upper_mark_eV": -2.4}, "Ge 4s": {"electrons_per_atom": 1.5, "centre_eV": -9.16, "lower_mark_eV": -11.1, "upper_mark_eV": -2.6}, "Ge 4p": {"electrons_per_atom": 3.3, "centre_eV": -3.54, "lower_mark_eV": -6.6, "upper_mark_eV": -0.6}}, "states_at_the_fermi_level_per_eV_per_atom": 0.42, "mean_states_per_eV_per_atom_in_ranges_from_the_fermi_level": {"−1.5 to 0 eV": 0.49, "−0.3 to 0 eV": 0.43, "0 to 0.3 eV": 0.41, "0 to 1.5 eV": 0.3}, "shares_at_the_fermi_level_percent": {"Ge 4p": 42, "Pt 5d": 19, "Ca 3d": 17, "Cu 3d": 8, "Ge 4s": 5, "the rest": 9}, "states_at_the_fermi_level_per_eV_per_atom_of_its_element": {"Ca 3d": 0.36, "Pt 5d": 0.4, "Cu 3d": 0.16, "Ge 4s": 0.049, "Ge 4p": 0.44}}, "structure": {"cell": {"a": 4.22, "c": 10.183}, "sites": [["Ca", "2a", 0, 0, 0], ["Pt", "2c", 0, 0.5, 0.25], ["Cu", "2d", 0, 0.5, 0.75], ["Ge", "4e", 0, 0, 0.3769]], "relaxed_in": "r²SCAN", "starting_structure": "a calculated one from the Alexandria database"}, "ground_state": {"method": "r²SCAN", "program": "our DFT code", "energy_above_hull_meV_per_atom": 27, "magnetic_order": "none"}, "notes_on_the_results": {"notes": ["Within 1.5 eV of the Fermi level the density of states, per eV and atom and averaged over about 0.1 eV, is highest (0.59) at −1.40 eV. It stays above half of that from −1.98 to +0.58 eV, which reaches beyond those 1.5 eV. Within 1.5 eV of the Fermi level it is lowest (0.21) at the upper end of that range."]}, "run_times": {"this_property": ["Our DFT code, r²SCAN single point with density of states, 2 runs (5 atoms, 9×9×9 k-mesh, 17×17×17 k-mesh for the density of states): 50 to 51 s each on 4 vCPUs (AMD EPYC).", "Of these, the runs added for the analysis of the shells (methods run: r²SCAN) used 3.3 vCPU-minutes.", "Of these, the runs added for the analysis of the Fermi level (methods run: r²SCAN) used 3.4 vCPU-minutes.", "A calculation may also rest on runs that weren't added for it."]}}